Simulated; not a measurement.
{"formula": "Y3PtAl3Si2", "space_group": "P-62m", "property": "optical response and colour of a metal", "method": {"name": "r²SCAN", "program": "dft", "known_error": "In our tests on 21 metals, its reflectance near 633 nm missed the measured one by 4 percentage points in the median, but by 19 to 28 in copper, TiN and AuAl₂, and in an earlier test by 38 in VN."}, "notes": ["The spectrum is that of independent particles, without local fields or spin–orbit coupling. The free electrons' damping isn't calculated, but taken as 0.1 eV. The transitions between bands are smeared by 0.1 eV, and their lifetimes, which would smooth peaks and dips, are left out.", "A reflectance is a flat surface's at normal incidence, and the colour is that of its mirror reflection in daylight. They and ε are means over polarisations. The film is free-standing and has that mean ε, and the sunlight is AM1.5G. The sphere is far smaller than the wavelength, and a value for a range is a mean over photon energy.", "The lowest plasmon is taken as the first energy at which ε₁ rises through zero with an ε₂ under 2, or under 5 if that zero is sharp. The strongest peak of energy loss can lie far higher. Over 8 eV ε₁ often grazes zero, so the plasmon can be many eV wide, and another zero could have counted. Its energy hasn't been tested against measurement."], "values": {"unscreened_plasma_energy_of_free_electrons_eV": 3.22, "least_unscreened_plasma_energy_over_polarisations_eV": 2.87, "polarisation_of_plasmon_and_onset": "across c", "lowest_plasmon_eV": 15.21, "interband_onset_eV": null, "reflectance_percent": {"450 nm": 50, "550 nm": 51, "633 nm": 50, "650 nm": 51}, "permittivity_at_633_nm": {"ε1": 8.8, "ε2": 21}, "interband_ε2": {"0.5 eV": 28, "0.75 eV": 11, "1 eV": 11, "1.25 eV": 20, "1.5 eV": 19, "2 eV": 20, "3 eV": 20, "5 eV": 9.2}, "colour_CIELAB": {"L*": 76, "a*": -1, "b*": 0, "C*": 1}, "sunlight_absorbed_by_an_opaque_piece_percent": 50, "daylight_through_a_10_nm_film_percent": 21, "width_of_hyperbolic_range_eV": 0.0, "absorption_of_a_small_sphere_in_water_um2_per_um3": {"400 to 700 nm": 10, "700 to 1350 nm": 4.1}, "mean_interband_ε2_from_800_to_2500_nm": 16}, "structure": {"cell": {"a": 6.9, "c": 4.224}, "sites": [["Y", "3f", 0.4178, 0, 0], ["Pt", "1a", 0, 0, 0], ["Al", "3g", 0.7651, 0, 0.5], ["Si", "2d", "1/3", "2/3", 0.5]], "relaxed_in": "r²SCAN", "starting_structure": "a calculated one from the Open Quantum Materials Database"}, "ground_state": {"method": "r²SCAN", "program": "dft", "energy_above_hull_meV_per_atom": 0, "magnetic_order": "none"}, "notes_on_the_results": {"notes": ["The free electrons' plasma energy is 3.22 eV (3.4 across c and 2.9 along c). The plasmon is given for light polarised across c, where the crystal conducts best. That polarisation's ε₁ first rises through zero at 0.87 eV, but with an ε₂ of 13 that is too damped to count as a plasmon. The lowest zero that is sharp, or has little loss, is the plasmon at 15.21 eV.", "Up to 8 eV, the mean ε₂ of the transitions between bands has a local peak of 23 at 1.9 eV. For light polarised across c, the ε₂ of the transitions between bands is already over 1 at 0.3 eV, the lowest energy that is looked at, so no onset is given. A clear window, in which it stays under 1 just above the plasmon, is looked for only where the plasmon lies under 5 eV.", "At 633 nm, depending on the polarisation, it reflects 49% across c and 53% along c, a contrast of 4 points.", "The absorption of a small sphere of it in water has no strong, clear peak between 0.5 and 5 eV, but rises to 58 μm² per μm³ by 5 eV. The sphere's plasmon needs ε₁ near −3.5 and a small ε₂.", "From 2.90 eV to 3.76 eV, ε₁ is negative for one polarisation and positive for another, and that is the widest of several such stretches. But to count as hyperbolic it has to be larger in size than ε₂ in both, and no such range is 0.05 eV wide. Within that stretch it comes nearest at 3.08 eV, where ε is −6.1 + 18i across c and 7.2 + 14i along c."]}, "run_times": {"this_property": ["r²SCAN single point with independent-particle optics (9 atoms, 490 k-points, 107 bands, k·p interpolation between the k-points): 66 s on 4 vCPUs (AMD EPYC)."]}}